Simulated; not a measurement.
{"formula": "CuP2TeO8", "space_group": "P2_1/m", "property": "infrared spectrum", "method": {"name": "r²SCAN, from the harmonic vibrations at Γ and the Born charges, with those charges from Berry phases, and with the electronic permittivity in HSE06", "program": "dft", "known_error": "In our tests of r²SCAN on 200 measured infrared and Raman lines of 41 crystals, half of the frequencies were within 1.6% and nine in ten within 7%, soft ones worst, but no intensity was compared with a measurement; none of those tests was on a magnet."}, "notes": ["In our tests HSE06's electronic permittivity was 5% below the measured one in MnO, and 7 to 25% below PBEsol+U's in four oxides.", "By symmetry, the optical modes are 22Ag + 14Bg, seen in Raman spectra alone; and 13Au + 20Bu, seen in infrared spectra alone.", "Only a few kinds of bond are examined in naming a mode's motion, so it may also stretch others.", "The magnetic order has less symmetry than the atoms, and the modes are averaged over its domains, so any splitting that it causes is left out.", "The lines are at their harmonic, transverse frequencies, and a negative one is imaginary. Stability away from Γ wasn't calculated. Intensities are areas, averaged over directions and for a mole of the formula as it's written. A relative one has the largest as 100, and is null where symmetry forbids the line. Brackets give the direction of the field that is absorbed. Only the main shares of the kinetic energy are given.", "The values leave out spin–orbit coupling.", "The remaining notes are on the crystal's structure and ground state.", "r²SCAN binds monovalent Cu in oxides too weakly against divalent Cu and the metal, by about 0.1 eV for each Cu atom in our test against measurement. So it makes Cu₂O unstable against CuO and Cu, though the real one is stable.", "r²SCAN can choose the wrong magnetic order, or give one to a crystal that really has none."], "caution": "Some of these results are doubtful; see the notes after them.", "structure": {"cell": {"a": 4.957, "b": 6.39, "c": 9.831, "beta": 102.72}, "sites": [["Cu", "2e", 0.2164, 0.25, 0.1954], ["P", "2e", 0.7395, 0.25, 0.4017], ["P", "2e", 0.8597, 0.25, 0.8828], ["Te", "2e", 0.2646, 0.25, 0.6693], ["O", "2e", 0.1574, 0.25, 0.8431], ["O", "2e", 0.4282, 0.25, 0.386], ["O", "2e", 0.8658, 0.25, 0.5611], ["O", "2e", 0.9226, 0.25, 0.0394], ["O", "4f", 0.3066, 0.5586, 0.1837], ["O", "4f", 0.1529, 0.5629, 0.6688]], "relaxed_in": "r²SCAN", "starting_structure": "a calculated one from the Materials Project"}, "values": {"infrared_active_lines": 33, "strongest_line_cm-1": null, "as_calculated_for_the_unstable_structure": {"strongest_line_cm-1": 990, "its_intensity_km_per_mol": 2908, "total_intensity_km_per_mol": 11378, "highest_polar_longitudinal_frequency_cm-1": 1264, "lines": [{"frequency_cm-1": -51, "symmetry": "Bg", "relative_intensity": null, "raman_active": true, "kinetic_energy": "O 73%, Te 26%", "motion": "turns PO₄ groups"}, {"frequency_cm-1": 67, "symmetry": "Au (∥ b)", "relative_intensity": 1, "raman_active": false, "kinetic_energy": "O 35%, Te 34%, Cu 20%"}, {"frequency_cm-1": 71, "symmetry": "Ag", "relative_intensity": null, "raman_active": true, "kinetic_energy": "Te 42%, O 31%, Cu 17%"}, {"frequency_cm-1": 98, "symmetry": "Bg", "relative_intensity": null, "raman_active": true, "kinetic_energy": "Te 48%, O 43%"}, {"frequency_cm-1": 105, "symmetry": "Ag", "relative_intensity": null, "raman_active": true, "kinetic_energy": "Te 50%, O 23%, Cu 17%"}, {"frequency_cm-1": 109, "symmetry": "Bg", "relative_intensity": null, "raman_active": true, "kinetic_energy": "Cu 53%, O 37%"}, {"frequency_cm-1": 113, "symmetry": "Ag", "relative_intensity": null, "raman_active": true, "kinetic_energy": "Cu 51%, O 20%, Te 20%"}, {"frequency_cm-1": 121, "symmetry": "Bu (⊥ b)", "relative_intensity": 0, "raman_active": false, "kinetic_energy": "Cu 73%, Te 16%"}, {"frequency_cm-1": 123, "symmetry": "Bg", "relative_intensity": null, "raman_active": true, "kinetic_energy": "O 90%", "motion": "turns PO₄ groups"}, {"frequency_cm-1": 136, "symmetry": "Bu (⊥ b)", "relative_intensity": 7, "raman_active": false, "kinetic_energy": "Te 39%, O 32%, Cu 21%"}, {"frequency_cm-1": 144, "symmetry": "Ag", "relative_intensity": null, "raman_active": true, "kinetic_energy": "O 48%, P 26%, Cu 17%", "motion": "shifts PO₄ groups"}, {"frequency_cm-1": 174, "symmetry": "Bu (⊥ b)", "relative_intensity": 0, "raman_active": false, "kinetic_energy": "O 66%, P 22%", "motion": "shifts PO₄ groups"}, {"frequency_cm-1": 179, "symmetry": "Au (∥ b)", "relative_intensity": 3, "raman_active": false, "kinetic_energy": "O 77%"}, {"frequency_cm-1": 192, "symmetry": "Ag", "relative_intensity": null, "raman_active": true, "kinetic_energy": "O 61%, Te 23%"}, {"frequency_cm-1": 193, "symmetry": "Au (∥ b)", "relative_intensity": 2, "raman_active": false, "kinetic_energy": "O 75%, Cu 24%", "motion": "turns PO₄ groups"}, {"frequency_cm-1": 201, "symmetry": "Bu (⊥ b)", "relative_intensity": 7, "raman_active": false, "kinetic_energy": "O 52%, Te 24%, P 20%"}, {"frequency_cm-1": 210, "symmetry": "Ag", "relative_intensity": null, "raman_active": true, "kinetic_energy": "Cu 40%, O 39%, P 16%"}, {"frequency_cm-1": 212, "symmetry": "Au (∥ b)", "relative_intensity": 12, "raman_active": false, "kinetic_energy": "O 70%"}, {"frequency_cm-1": 222, "symmetry": "Bg", "relative_intensity": null, "raman_active": true, "kinetic_energy": "O 69%, Cu 22%"}, {"frequency_cm-1": 224, "symmetry": "Bu (⊥ b)", "relative_intensity": 2, "raman_active": false, "kinetic_energy": "O 69%, Te 20%"}, {"frequency_cm-1": 231, "symmetry": "Ag", "relative_intensity": null, "raman_active": true, "kinetic_energy": "O 57%, Cu 17%"}, {"frequency_cm-1": 235, "symmetry": "Bg", "relative_intensity": null, "raman_active": true, "kinetic_energy": "O 70%, P 22%"}, {"frequency_cm-1": 249, "symmetry": "Au (∥ b)", "relative_intensity": 20, "raman_active": false, "kinetic_energy": "O 89%", "motion": "turns PO₄ groups"}, {"frequency_cm-1": 266, "symmetry": "Bg", "relative_intensity": null, "raman_active": true, "kinetic_energy": "O 81%", "motion": "turns PO₄ groups"}, {"frequency_cm-1": 294, "symmetry": "Ag", "relative_intensity": null, "raman_active": true, "kinetic_energy": "O 60%, P 22%", "motion": "shifts PO₄ groups"}, {"frequency_cm-1": 294, "symmetry": "Au (∥ b)", "relative_intensity": 8, "raman_active": false, "kinetic_energy": "O 76%"}, {"frequency_cm-1": 304, "symmetry": "Au (∥ b)", "relative_intensity": 0, "raman_active": false, "kinetic_energy": "O 95%", "motion": "turns PO₄ groups"}, {"frequency_cm-1": 314, "symmetry": "Bg", "relative_intensity": null, "raman_active": true, "kinetic_energy": "O 80%", "motion": "stretches Te–O"}, {"frequency_cm-1": 316, "symmetry": "Bu (⊥ b)", "relative_intensity": 7, "raman_active": false, "kinetic_energy": "O 51%, Cu 22%, P 17%"}, {"frequency_cm-1": 339, "symmetry": "Ag", "relative_intensity": null, "raman_active": true, "kinetic_energy": "O 80%"}, {"frequency_cm-1": 348, "symmetry": "Bu (⊥ b)", "relative_intensity": 0, "raman_active": false, "kinetic_energy": "O 71%"}, {"frequency_cm-1": 356, "symmetry": "Au (∥ b)", "relative_intensity": 4, "raman_active": false, "kinetic_energy": "O 98%", "motion": "bends PO₄ groups"}, {"frequency_cm-1": 367, "symmetry": "Bg", "relative_intensity": null, "raman_active": true, "kinetic_energy": "O 99%", "motion": "bends PO₄ groups"}, {"frequency_cm-1": 374, "symmetry": "Au (∥ b)", "relative_intensity": 0, "raman_active": false, "kinetic_energy": "O 98%", "motion": "bends PO₄ groups"}, {"frequency_cm-1": 392, "symmetry": "Ag", "relative_intensity": null, "raman_active": true, "kinetic_energy": "O 72%"}, {"frequency_cm-1": 397, "symmetry": "Bu (⊥ b)", "relative_intensity": 19, "raman_active": false, "kinetic_energy": "O 75%"}, {"frequency_cm-1": 438, "symmetry": "Bg", "relative_intensity": null, "raman_active": true, "kinetic_energy": "O 95%", "motion": "bends PO₄ groups"}, {"frequency_cm-1": 470, "symmetry": "Bu (⊥ b)", "relative_intensity": 0, "raman_active": false, "kinetic_energy": "O 82%", "motion": "bends PO₄ groups"}, {"frequency_cm-1": 475, "symmetry": "Ag", "relative_intensity": null, "raman_active": true, "kinetic_energy": "O 88%", "motion": "bends PO₄ groups"}, {"frequency_cm-1": 489, "symmetry": "Bu (⊥ b)", "relative_intensity": 3, "raman_active": false, "kinetic_energy": "O 94%", "motion": "bends PO₄ groups"}, {"frequency_cm-1": 491, "symmetry": "Au (∥ b)", "relative_intensity": 4, "raman_active": false, "kinetic_energy": "O 73%, P 26%", "motion": "bends PO₄ groups"}, {"frequency_cm-1": 497, "symmetry": "Ag", "relative_intensity": null, "raman_active": true, "kinetic_energy": "O 94%", "motion": "bends PO₄ groups"}, {"frequency_cm-1": 520, "symmetry": "Bg", "relative_intensity": null, "raman_active": true, "kinetic_energy": "O 79%, P 20%", "motion": "bends PO₄ groups"}, {"frequency_cm-1": 525, "symmetry": "Au (∥ b)", "relative_intensity": 4, "raman_active": false, "kinetic_energy": "O 61%, P 37%", "motion": "bends PO₄ groups"}, {"frequency_cm-1": 535, "symmetry": "Bg", "relative_intensity": null, "raman_active": true, "kinetic_energy": "O 68%, P 30%", "motion": "bends PO₄ groups"}, {"frequency_cm-1": 544, "symmetry": "Ag", "relative_intensity": null, "raman_active": true, "kinetic_energy": "O 75%, P 22%", "motion": "bends PO₄ groups"}, {"frequency_cm-1": 545, "symmetry": "Bu (⊥ b)", "relative_intensity": 7, "raman_active": false, "kinetic_energy": "O 79%, P 20%", "motion": "bends PO₄ groups"}, {"frequency_cm-1": 570, "symmetry": "Bu (⊥ b)", "relative_intensity": 2, "raman_active": false, "kinetic_energy": "O 68%, P 27%", "motion": "bends PO₄ groups"}, {"frequency_cm-1": 575, "symmetry": "Ag", "relative_intensity": null, "raman_active": true, "kinetic_energy": "O 67%, P 26%", "motion": "bends PO₄ groups"}, {"frequency_cm-1": 621, "symmetry": "Ag", "relative_intensity": null, "raman_active": true, "kinetic_energy": "O 55%, P 41%", "motion": "bends PO₄ groups"}, {"frequency_cm-1": 621, "symmetry": "Bu (⊥ b)", "relative_intensity": 12, "raman_active": false, "kinetic_energy": "O 56%, P 40%", "motion": "bends PO₄ groups"}, {"frequency_cm-1": 653, "symmetry": "Bu (⊥ b)", "relative_intensity": 4, "raman_active": false, "kinetic_energy": "O 73%, P 24%", "motion": "bends PO₄ groups"}, {"frequency_cm-1": 654, "symmetry": "Ag", "relative_intensity": null, "raman_active": true, "kinetic_energy": "O 76%, P 22%", "motion": "bends PO₄ groups"}, {"frequency_cm-1": 864, "symmetry": "Bu (⊥ b)", "relative_intensity": 42, "raman_active": false, "kinetic_energy": "O 81%, P 18%", "motion": "stretches P–O antisymmetrically"}, {"frequency_cm-1": 880, "symmetry": "Ag", "relative_intensity": null, "raman_active": true, "kinetic_energy": "O 82%, P 17%", "motion": "stretches P–O antisymmetrically"}, {"frequency_cm-1": 959, "symmetry": "Ag", "relative_intensity": null, "raman_active": true, "kinetic_energy": "O 68%, P 32%", "motion": "stretches P–O antisymmetrically"}, {"frequency_cm-1": 973, "symmetry": "Bu (⊥ b)", "relative_intensity": 15, "raman_active": false, "kinetic_energy": "O 94%", "motion": "stretches P–O"}, {"frequency_cm-1": 990, "symmetry": "Bu (⊥ b)", "relative_intensity": 6, "raman_active": false, "kinetic_energy": "O 90%", "motion": "stretches P–O"}, {"frequency_cm-1": 990, "symmetry": "Au (∥ b)", "relative_intensity": 100, "raman_active": false, "kinetic_energy": "O 60%, P 40%", "motion": "stretches P–O antisymmetrically"}, {"frequency_cm-1": 991, "symmetry": "Bg", "relative_intensity": null, "raman_active": true, "kinetic_energy": "O 59%, P 41%", "motion": "stretches P–O antisymmetrically"}, {"frequency_cm-1": 996, "symmetry": "Ag", "relative_intensity": null, "raman_active": true, "kinetic_energy": "O 88%", "motion": "stretches P–O"}, {"frequency_cm-1": 1007, "symmetry": "Au (∥ b)", "relative_intensity": 0, "raman_active": false, "kinetic_energy": "O 58%, P 41%", "motion": "stretches P–O antisymmetrically"}, {"frequency_cm-1": 1010, "symmetry": "Ag", "relative_intensity": null, "raman_active": true, "kinetic_energy": "O 93%", "motion": "stretches P–O"}, {"frequency_cm-1": 1013, "symmetry": "Bg", "relative_intensity": null, "raman_active": true, "kinetic_energy": "O 57%, P 42%", "motion": "stretches P–O antisymmetrically"}, {"frequency_cm-1": 1052, "symmetry": "Bu (⊥ b)", "relative_intensity": 61, "raman_active": false, "kinetic_energy": "O 67%, P 33%", "motion": "stretches P–O antisymmetrically"}, {"frequency_cm-1": 1104, "symmetry": "Ag", "relative_intensity": null, "raman_active": true, "kinetic_energy": "O 59%, P 41%", "motion": "stretches P–O antisymmetrically"}, {"frequency_cm-1": 1121, "symmetry": "Bu (⊥ b)", "relative_intensity": 14, "raman_active": false, "kinetic_energy": "O 62%, P 38%", "motion": "stretches P–O antisymmetrically"}, {"frequency_cm-1": 1151, "symmetry": "Ag", "relative_intensity": null, "raman_active": true, "kinetic_energy": "O 63%, P 37%", "motion": "stretches P–O antisymmetrically"}, {"frequency_cm-1": 1218, "symmetry": "Bu (⊥ b)", "relative_intensity": 20, "raman_active": false, "kinetic_energy": "O 61%, P 39%", "motion": "stretches P–O antisymmetrically"}]}}, "ground_state": {"method": "r²SCAN", "program": "dft", "energy_above_hull_meV_per_atom": 22, "magnetic_order": "antiferromagnetic"}, "notes_on_the_results": {"notes": ["No line or strength counts as a value, since the structure is unstable.", "The Born charges, as means over directions and each element's atoms, are 2.26 for Cu, 4.04 for P, 5.09 for Te and −1.93 for O. A line's dipole needn't follow from the mean Born charges, since their principal values run from 1.30 to 2.92 for Cu, from 3.00 to 4.89 for P, from 3.31 to 6.26 for Te and from −4.14 to −0.91 for O.", "An imaginary frequency means that in r²SCAN the crystal would distort along that vibration. Moving the atoms along the vibration at 51i cm⁻¹ would lower the space group to P-1.", "The remaining notes are on the crystal's structure and ground state.", "The crystal's relaxation moved far from the starting structure.", "Without a U, the gap in r²SCAN of a compound with moments on an open d shell can be several times too narrow."]}, "run_times": {"this_property": ["r²SCAN finite-difference Γ-point phonons with their ground state (48 atoms, 36 k-points, spin-polarised): 36 min on 16 vCPUs (AMD EPYC).", "r²SCAN single point with Berry-phase polarisation, 73 runs (48 atoms, 54 k-points, spin-polarised): 28 s to 2.8 min each on 16 vCPUs, summing to 1.9 h.", "HSE06 single point (48 atoms, 8 k-points, spin-polarised): 52 s on 16 vCPUs (AMD EPYC).", "HSE06 DFPT permittivity and Born charges with their ground state (48 atoms, 8 k-points, further k-points of its own for the field's response, spin-polarised): 33 min on 32 vCPUs (Intel Xeon).", "Together these used 58 vCPU-hours."]}}